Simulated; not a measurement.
{"formula": "Zr", "space_group": "P6_3/mmc", "property": "relaxed structure and ground state", "method": {"name": "RPBE", "program": "dft", "in_general": "The crystal is relaxed with density functional theory in a plane-wave PAW code, using RPBE, a GGA functional, with spin. DFT starts from a learned potential's guess (PET-MAD or PET-OMat) where that lies near the starting structure, and from the starting structure too where the guess goes far. A few collinear magnetic orders are tried wherever a moment survives, and the relaxation keeps the starting symmetry unless such an order lowers it. All this is at 0 K, for perfectly ordered crystals, without zero-point energy, spin–orbit coupling, a Hubbard U or long-range dispersion forces."}, "structure": {"cell": {"a": 3.26, "c": 5.206}, "sites": [["Zr", "2c", "1/3", "2/3", 0.25]], "relaxed_in": "RPBE", "starting_structure": "a measured one from the Crystallography Open Database", "before_relaxation": {"space_group": "P6_3/mmc", "cell": {"a": 3.232, "c": 5.147}, "sites": [["Zr", "2c", "1/3", "2/3", 0.25]]}}, "values": {"volume_Å3_per_atom": 23.96, "density_g_per_cm3": 6.32, "formation_energy_eV_per_atom": 0.0, "band_gap_eV": 0.0, "magnetic_order": "none"}, "measured": ["Measured at an unlisted temperature: a = 3.232 Å and c = 5.147 Å (Wyckoff, Crystal Structures, volume 1, 1963; COD 9008523). The relaxed volume is 2.9% larger."], "notes_on_the_results": {"notes": ["Relaxed Zr: space group P6_3/mmc, 2 atoms in the primitive cell, 23.96 Å³ per atom, 6.32 g/cm³", "Neighbours: Zr has 12 Zr (6 at 3.21 and 6 at 3.26 Å) [anticuboctahedron].", "Formation energy: 0.000 eV per atom, from hcp Zr (space group P6_3/mmc).", "Magnetism: no moments. No lower state came from starting with parallel or opposed spins.", "Band gap (RPBE): none, so it is a metal. The density of states at the Fermi level, averaged over about 0.1 eV, is 0.95 per eV per atom."]}, "run_times": {"this_calculation": ["RPBE single point, 7 runs: from 1 s (2 atoms, 245 k-points, spin-polarised) to 12 s (4 atoms, 784 k-points, spin-polarised, light settings) on 4 vCPUs, summing to 38 s.", "RPBE relaxation, 2 runs (2 atoms): 5 s (2,250 k-points, 5 steps) and 7 s (5,200 k-points, 4 steps) on 4 vCPUs (AMD EPYC).", "RPBE single point with band energies (2 atoms, 1,152 k-points, bands at 326 k-points): 2 s on 4 vCPUs (AMD EPYC).", "Together these used 3.5 vCPU-minutes."]}}